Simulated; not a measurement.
{"formula": "KTlSiS3", "space_group": "C2/m", "property": "orbital make-up of the electronic states", "method": {"name": "r²SCAN+rVV10, with Löwdin's projections of the states", "program": "our DFT code", "known_error": "In our tests on 61 crystals, our DFT code and VASP agreed within 0.05 eV on a centre and 1 point on a share nine times in ten, but another choice of orbitals often changes a share by 10 to 60% of itself, and typically moves a centre by 0.1 eV, or by 0.3 for an early metal's d and 0.7 for a metal's p."}, "notes": ["Our DFT code projects the states on free atoms' orbitals, made orthogonal by Löwdin's method, and our own script averages over energy, so counts and shares are approximate.", "A shell's centre is the mean energy of the middle 80% of its filled states, over all its element's atoms, and its marks are the means around their 10% and 90% points. Its count includes its share of the bonds, so a formally empty shell has one too.", "Energies are from the valence-band top, and states are counted down to −17 eV. A shell may have gaps between its marks, so its centre is a mean and needn't be a level. Weight in a distant band can pull a mark far out, and the centre too.", "The shares of the highest filled and the lowest empty state are means over any states that are degenerate with them. Those within 0.3 eV can differ, since a flatter band nearby can outweigh that state.", "The rest of the states lies in shells that aren't named, such as most elements' outer s, or in no orbital, as between the atoms. Most metals' empty p shells aren't projected on, so their neighbours' counts and shares take in part of that weight.", "These states are calculated without spin–orbit coupling, which would split Tl 6p.", "The remaining notes are on the crystal's structure and ground state.", "The gap in r²SCAN+rVV10 is typically 20 to 30% too narrow, by our tests."], "structure": {"cell": {"a": 12.578, "b": 6.612, "c": 9.119, "beta": 123.17}, "sites": [["K", "4i", 0.1998, 0, 0.8186], ["Tl", "4i", 0.3989, 0, 0.607], ["Si", "4i", 0.1124, 0, 0.1798], ["S", "4g", 0, 0.2444, 0], ["S", "4i", 0.1062, 0, 0.4034], ["S", "4i", 0.2948, 0, 0.2269]], "relaxed_in": "r²SCAN+rVV10", "starting_structure": "a calculated one from the Open Quantum Materials Database"}, "values": {"filled_shells": {"K 3p": {"electrons_per_atom": 6.0, "centre_eV": -13.21, "lower_mark_eV": -13.3, "upper_mark_eV": -12.9}, "Tl 6s": {"electrons_per_atom": 1.9, "centre_eV": -3.79, "lower_mark_eV": -5.6, "upper_mark_eV": -0.5}, "Tl 6p": {"electrons_per_atom": 0.9, "centre_eV": null, "lower_mark_eV": null, "upper_mark_eV": -0.8}, "Si 3p": {"electrons_per_atom": 2.2, "centre_eV": null, "lower_mark_eV": null, "upper_mark_eV": -2.7}, "S 3p": {"electrons_per_atom": 4.7, "centre_eV": -2.23, "lower_mark_eV": -5.5, "upper_mark_eV": -0.7}}, "shares_within_0.3_eV_of_the_valence_band_top_percent": {"S 3p": 66, "Tl 6s": 26, "Tl 6p": 4, "Si 3p": 1, "the rest": 3}, "shares_within_0.3_eV_of_the_conduction_band_bottom_percent": {"Tl 6p": 38, "S 3p": 20, "Si 3p": 8, "Tl 6s": 1, "the rest": 33}, "shares_of_the_highest_filled_state_percent": {"S 3p": 65, "Tl 6s": 28, "Tl 6p": 3, "Si 3p": 1, "the rest": 3}, "shares_of_the_lowest_empty_state_percent": {"Tl 6p": 38, "S 3p": 21, "Si 3p": 8, "the rest": 33}}, "ground_state": {"method": "r²SCAN+rVV10", "program": "our DFT code", "energy_above_hull_meV_per_atom": 0, "magnetic_order": "none"}, "notes_on_the_results": {"notes": ["Part of Tl 6p lies far down, among the s bands, which pull its lower mark down to −12.9 eV, and can pull its centre too, which comes out at −3.82 eV, so neither is given as a value.", "Part of Si 3p lies far down, among the s bands, which pull its lower mark down to −12.9 eV, and can pull its centre too, which comes out at −6.78 eV, so neither is given as a value.", "The highest energy at which K 3p holds most of the states is −13.12 eV, and the next band begins 0.05 eV above that."]}, "run_times": {"this_property": ["Our DFT code, r²SCAN+rVV10 single point with density of states (12 atoms, 5×5×5 k-mesh, 10×10×10 k-mesh for the density of states): 56 s on 16 vCPUs (Intel Xeon)."]}}